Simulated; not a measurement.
{"material": "amorphous Ti₃₁La₂₈Zr₂₄W₁₇ oxide", "family": "optical oxide films and glasses", "design": {"base": "Ti", "second": "La", "second_percent": 28, "third": "Zr", "third_percent": 24, "fourth": "W", "fourth_percent": 17}, "nominal_atomic_percent": {"La": 9.24, "O": 67.0, "Ti": 10.23, "W": 5.61, "Zr": 7.92}, "method": "One cell of this glass, which learned potentials quenched from the melt and DFT then relaxed. One cell's values scatter about the glass's. Springs kept the hot anions from pairing. So fast a quench leaves more disorder than a real glass has, and the composition may really crystallise or unmix. VASP then calculated the cells in r²SCAN+rVV10 at one k-point, without spin. A cell counts as relaxed if no force is over 0.15 eV/Å. A learned potential proposes how the ions follow a strain or a field, and directions in which it slides are pinned. That can leave one cell's modulus a fifth too high. The moduli are Voigt's averages, an upper bound. Neighbours are counted within 1.32 times the cation's usual distance to its three nearest anions, and their means are over the cations. The mean bond length averages each kind of bond's median. The formation energy is from the elements' crystals and molecules, whose runs had their own cutoff and k-meshes, with no correction. The electrons' responses are plain r²SCAN's. The spectrum is of independent electrons on a finer mesh, with the empty bands raised by HSE06's shift. Tauc's line is fitted where α is 30,000 to 200,000 per cm, and no gap is given where it ends well below the cells' lowest transitions. The index is at 633 nm, from ε∞ in a finite field, with that spectrum's dispersion.", "check_against_measurements": {"summary": "Against measurements on dense films and bulk glasses of oxides and oxynitrides, this method's mean error, and its root-mean-square error in a change, were: density 1% low and 5% (45 cases); Young's modulus 18% low and 21% (29 cases); index 1% high and 3% (34 cases); dielectric constant κ 3% low and 37% (76 cases); Tauc gap 13% low and 23% (31 cases, and 1 with no value). Over amorphous materials of all sorts, they were 1% high and 2% for 50 bond lengths, and 1% high and 13% for 53 coordination numbers. No formation energy or thermal conductivity was compared.", "properties": {"density": {"bar": "met", "least_change_taken_as_resolved": "12%"}, "Young's modulus": {"bar": "missed, with an error in a change of 21% (23% among films), against a bar of 11% and 64% for predicting no change", "least_change_taken_as_resolved": "26%"}, "refractive index": {"bar": "missed, with an error in a change of 4.1% among films, against a bar of 3.5% and 19% for predicting no change", "least_change_taken_as_resolved": "7%"}, "dielectric constant κ": {"bar": "missed, with an error in a change of 37% (45% among films), against a bar of 15% and 90% for predicting no change", "least_change_taken_as_resolved": "57%"}, "Tauc gap": {"bar": "missed, with an error in a change of 23%, against a bar of 9% and 39% for predicting no change", "least_change_taken_as_resolved": "26%"}, "mean bond length": {"bar": "missed, with an error in a change of 2.7% among films, against a bar of 2% and 22% for predicting no change", "least_change_taken_as_resolved": "4%"}, "mean coordination number": {"bar": "missed, with an error in a change of 13% (15% among films), against a bar of 10% and 69% for predicting no change", "least_change_taken_as_resolved": "17%"}}}, "atoms_in_the_cell": {"La": 10, "O": 69, "Ti": 10, "W": 6, "Zr": 8}, "density_g_per_cm3": 5.668, "youngs_modulus_gpa": 74.138, "mean_coordination": 6.324, "mean_bond_length_angstrom": 2.174, "formation_energy_ev_per_atom": -3.314, "static_dielectric_constant": 19.874, "refractive_index": 2.137, "tauc_gap_ev": 4.262, "bulk_modulus_gpa": 75.71, "shear_modulus_gpa": 27.73, "electronic_dielectric_constant": 4.374, "hse06_gap_between_levels_at_gamma_ev": 4.389, "failures": [], "structure_from_the_learned_potential": {"cubic_cell_side_angstrom": 11.253, "positions_angstrom": {"La": [[9.679, 3.244, 8.342], [0.575, 2.028, 5.02], [5.87, 0.648, 8.111], [10.243, 9.36, 5.234], [7.968, 7.025, 2.433], [8.798, 7.135, 8.319], [4.287, 6.7, 10.864], [2.427, 4.706, 8.011], [1.455, 8.616, 9.058], [0.254, 0.394, 0.588]], "O": [[9.423, 0.511, 3.859], [8.459, 9.19, 3.69], [6.551, 5.489, 1.286], [6.76, 2.882, 8.177], [6.229, 3.833, 10.691], [2.08, 3.642, 5.804], [0.887, 4.786, 1.084], [6.226, 10.787, 10.449], [3.853, 7.775, 8.393], [8.131, 9.153, 1.02], [1.875, 2.717, 10.386], [11.052, 9.81, 10.417], [10.374, 9.738, 7.716], [9.927, 3.956, 10.647], [4.927, 3.733, 5.59], [1.923, 10.261, 1.757], [8.143, 10.572, 5.866], [3.821, 1.974, 8.523], [2.676, 6.155, 6.179], [4.765, 1.207, 3.765], [9.199, 4.501, 2.053], [9.18, 6.631, 0.288], [0.645, 10.99, 5.868], [1.134, 8.71, 4.346], [10.892, 7.039, 6.123], [0.396, 7.594, 0.77], [8.25, 7.864, 6.047], [1.998, 6.15, 9.923], [1.069, 2.073, 7.738], [6.472, 1.272, 5.96], [6.107, 5.886, 7.318], [4.618, 10.429, 1.44], [7.666, 2.4, 4.117], [10.389, 9.686, 1.649], [8.203, 0.253, 8.463], [10.726, 7.365, 9.596], [2.466, 3.674, 3.181], [7.405, 2.906, 1.27], [1.88, 8.715, 6.691], [2.766, 8.576, 10.978], [7.872, 5.218, 9.383], [9.653, 1.863, 6.309], [6.047, 8.295, 3.363], [2.045, 11.134, 9.576], [5.718, 3.782, 3.147], [10.963, 2.769, 2.885], [3.356, 7.626, 2.135], [1.402, 5.933, 3.999], [9.343, 0.863, 1.294], [7.673, 5.618, 4.525], [5.429, 7.549, 5.685], [9.04, 5.163, 6.993], [5.824, 8.24, 0.499], [4.477, 4.984, 9.118], [2.292, 0.325, 4.154], [7.03, 11.05, 2.099], [3.683, 9.315, 4.507], [4.053, 4.737, 0.911], [0.167, 4.734, 8.67], [10.476, 4.349, 4.845], [8.76, 9.207, 9.868], [5.916, 9.465, 7.159], [3.322, 11.014, 6.738], [9.999, 6.589, 3.576], [2.02, 1.574, 1.53], [4.472, 2.277, 1.262], [10.496, 0.912, 9.602], [4.32, 5.959, 4.046], [6.469, 7.666, 9.099]], "Ti": [[10.007, 8.465, 0.139], [8.82, 10.505, 2.298], [5.766, 2.353, 4.605], [1.309, 7.234, 5.44], [8.358, 1.082, 5.378], [2.769, 4.798, 4.617], [1.95, 8.527, 1.313], [6.222, 4.405, 8.885], [4.339, 7.821, 3.66], [9.466, 5.751, 5.343]], "W": [[6.242, 9.963, 0.747], [2.174, 1.561, 9.03], [5.667, 3.686, 1.35], [2.308, 10.231, 5.544], [9.626, 10.624, 9.067], [5.439, 7.745, 7.661]], "Zr": [[8.212, 4.671, 0.107], [6.968, 9.061, 5.2], [11.033, 4.939, 2.901], [3.403, 0.456, 2.43], [0.122, 5.635, 10.506], [8.999, 2.404, 2.549], [2.466, 3.507, 1.198], [5.882, 5.48, 5.297]]}}, "structure_relaxed_by_dft": {"cubic_cell_side_angstrom": 11.207, "positions_angstrom": {"La": [[9.625, 3.215, 8.33], [0.564, 2.035, 5.0], [5.764, 0.627, 8.089], [10.231, 9.313, 5.178], [7.934, 6.997, 2.386], [8.784, 7.074, 8.298], [4.259, 6.686, 10.852], [2.4, 4.685, 7.994], [1.455, 8.59, 9.013], [0.251, 0.429, 0.611]], "O": [[9.395, 0.535, 3.854], [8.413, 9.176, 3.668], [6.512, 5.457, 1.267], [6.641, 2.849, 8.099], [6.207, 3.774, 10.637], [2.051, 3.632, 5.795], [0.895, 4.783, 1.095], [6.177, 10.713, 10.33], [3.817, 7.739, 8.415], [8.15, 9.125, 0.988], [1.745, 2.655, 10.38], [10.961, 9.798, 10.373], [10.332, 9.713, 7.652], [9.904, 3.902, 10.655], [4.831, 3.72, 5.542], [1.901, 10.214, 1.783], [8.125, 10.51, 5.858], [3.699, 2.003, 8.515], [2.72, 6.13, 6.164], [4.793, 1.155, 3.734], [9.15, 4.54, 2.058], [9.118, 6.599, 0.222], [0.679, 10.943, 5.883], [1.197, 8.688, 4.335], [10.89, 7.029, 6.122], [0.346, 7.544, 0.791], [8.256, 7.795, 6.012], [1.986, 6.117, 9.92], [0.989, 2.118, 7.675], [6.422, 1.233, 5.946], [6.072, 5.836, 7.266], [4.593, 10.358, 1.382], [7.627, 2.402, 4.133], [10.375, 9.668, 1.673], [8.173, 0.325, 8.432], [10.687, 7.373, 9.568], [2.479, 3.641, 3.18], [7.385, 2.882, 1.275], [1.971, 8.689, 6.659], [2.718, 8.551, 10.964], [7.873, 5.116, 9.303], [9.614, 1.87, 6.292], [6.035, 8.269, 3.334], [2.011, 11.036, 9.477], [5.69, 3.764, 3.146], [10.941, 2.785, 2.83], [3.331, 7.592, 2.132], [1.442, 5.903, 3.983], [9.309, 0.884, 1.3], [7.651, 5.603, 4.465], [5.401, 7.51, 5.662], [8.998, 5.131, 6.936], [5.864, 8.168, 0.52], [4.443, 4.972, 9.092], [2.288, 0.361, 4.159], [7.006, 11.003, 2.032], [3.745, 9.371, 4.458], [4.031, 4.684, 0.899], [0.123, 4.758, 8.641], [10.424, 4.351, 4.799], [8.692, 9.185, 9.78], [5.927, 9.385, 7.179], [3.395, 11.012, 6.728], [9.981, 6.637, 3.576], [2.022, 1.546, 1.557], [4.466, 2.222, 1.245], [10.518, 0.927, 9.532], [4.322, 5.953, 4.001], [6.42, 7.537, 9.098]], "Ti": [[9.939, 8.46, 0.126], [8.803, 10.474, 2.286], [5.731, 2.325, 4.605], [1.345, 7.188, 5.414], [8.323, 1.07, 5.381], [2.814, 4.739, 4.612], [1.903, 8.485, 1.342], [6.175, 4.368, 8.84], [4.331, 7.82, 3.646], [9.41, 5.765, 5.312]], "W": [[6.219, 9.917, 0.703], [2.05, 1.539, 8.983], [5.637, 3.652, 1.341], [2.356, 10.212, 5.541], [9.586, 10.605, 9.006], [5.402, 7.674, 7.649]], "Zr": [[8.177, 4.641, 0.096], [6.957, 9.003, 5.185], [10.998, 4.973, 2.892], [3.405, 0.423, 2.436], [0.108, 5.622, 10.495], [8.968, 2.429, 2.558], [2.435, 3.468, 1.195], [5.863, 5.437, 5.242]]}}, "run_times": ["melt and quench on the learned potential PET-MAD-S 1.6 (with VASP's single points, to correct its pressure), 6 runs (97 to 103 atoms): 8,661 to 14,558 s each on 4 vCPUs (AMD EPYC).", "r²SCAN+rVV10 relaxation in VASP, 6 runs (97 to 103 atoms): 1,159 to 3,243 s each on 16 vCPUs (AMD EPYC, Intel Xeon).", "r²SCAN response to a field in VASP, 4 runs (97 to 103 atoms): 2,450 to 4,901 s each on 16 vCPUs (AMD EPYC, Intel Xeon).", "r²SCAN+rVV10 force constants in VASP, 4 runs (97 to 103 atoms): 882 to 1,284 s each on 16 vCPUs (AMD EPYC, Intel Xeon).", "r²SCAN+rVV10 elastic constants in VASP, 6 runs (97 to 103 atoms): 1,827 to 2,623 s each on 16 vCPUs (AMD EPYC).", "HSE06 levels in VASP, 4 runs (97 to 103 atoms): 496 to 662 s each on 16 vCPUs (AMD EPYC).", "r²SCAN optical spectrum in VASP, 4 runs (97 to 103 atoms): 903 to 1,698 s each on 16 vCPUs (AMD EPYC, Intel Xeon)."]}